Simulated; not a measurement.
{"material": "amorphous Hf₆₈Al₂₀Zr₁₂ oxynitride with 28% N", "family": "amorphous high-κ oxides", "design": {"base": "Hf", "second": "Zr", "second_percent": 12, "third": "Al", "third_percent": 20, "fourth": null, "fourth_percent": 0, "nitrogen": 28}, "nominal_atomic_percent": {"Al": 7.5, "Hf": 25.5, "N": 17.5, "O": 45.0, "Zr": 4.5}, "method": "One cell of this glass, which learned potentials quenched from the melt and DFT then relaxed. One cell's values scatter about the glass's. Springs kept the hot anions from pairing. So fast a quench leaves more disorder than a real glass has, and the composition may really crystallise or unmix. VASP then calculated the cells in r²SCAN+rVV10 at one k-point, without spin. A cell counts as relaxed if no force is over 0.15 eV/Å. A learned potential proposes how the ions follow a strain or a field, and directions in which it slides are pinned. That can leave one cell's modulus a fifth too high. The moduli are Voigt's averages, an upper bound. Neighbours are counted within 1.32 times the cation's usual distance to its three nearest anions, and their means are over the cations. The mean bond length averages each kind of bond's median. The formation energy is from the elements' crystals and molecules, whose runs had their own cutoff and k-meshes, with no correction. The electrons' responses are plain r²SCAN's. The spectrum is of independent electrons on a finer mesh, with the empty bands raised by HSE06's shift. Tauc's line is fitted where α is 30,000 to 200,000 per cm, and no gap is given where it ends well below the cells' lowest transitions. The index is at 633 nm, from ε∞ in a finite field, with that spectrum's dispersion.", "check_against_measurements": {"summary": "Against measurements on dense films and bulk glasses of oxides and oxynitrides, this method's mean error, and its root-mean-square error in a change, were: density 1% low and 5% (45 cases); Young's modulus 18% low and 21% (29 cases); index 1% high and 3% (34 cases); dielectric constant κ 3% low and 37% (76 cases); Tauc gap 13% low and 23% (31 cases, and 1 with no value). Over amorphous materials of all sorts, they were 1% high and 2% for 50 bond lengths, and 1% high and 13% for 53 coordination numbers. No formation energy or thermal conductivity was compared.", "properties": {"density": {"bar": "met", "least_change_taken_as_resolved": "12%"}, "Young's modulus": {"bar": "missed, with an error in a change of 21% (23% among films), against a bar of 11% and 64% for predicting no change", "least_change_taken_as_resolved": "26%"}, "refractive index": {"bar": "missed, with an error in a change of 4.1% among films, against a bar of 3.5% and 19% for predicting no change", "least_change_taken_as_resolved": "7%"}, "dielectric constant κ": {"bar": "missed, with an error in a change of 37% (45% among films), against a bar of 15% and 90% for predicting no change", "least_change_taken_as_resolved": "57%"}, "Tauc gap": {"bar": "missed, with an error in a change of 23%, against a bar of 9% and 39% for predicting no change", "least_change_taken_as_resolved": "26%"}, "mean bond length": {"bar": "missed, with an error in a change of 2.7% among films, against a bar of 2% and 22% for predicting no change", "least_change_taken_as_resolved": "4%"}, "mean coordination number": {"bar": "missed, with an error in a change of 13% (15% among films), against a bar of 10% and 69% for predicting no change", "least_change_taken_as_resolved": "17%"}}}, "atoms_in_the_cell": {"Al": 8, "Hf": 26, "N": 18, "O": 45, "Zr": 4}, "density_g_per_cm3": 8.346, "youngs_modulus_gpa": 170.092, "mean_coordination": 5.789, "mean_bond_length_angstrom": 2.086, "formation_energy_ev_per_atom": -3.004, "static_dielectric_constant": 21.659, "refractive_index": 2.259, "tauc_gap_ev": 3.701, "bulk_modulus_gpa": 155.615, "shear_modulus_gpa": 64.535, "electronic_dielectric_constant": 4.87, "hse06_gap_between_levels_at_gamma_ev": 3.715, "failures": [], "structure_from_the_learned_potential": {"cubic_cell_side_angstrom": 10.737, "positions_angstrom": {"Al": [[6.357, 0.043, 1.978], [2.612, 7.123, 4.167], [9.66, 2.838, 2.78], [6.222, 4.966, 10.201], [5.52, 8.178, 2.534], [3.258, 9.147, 0.42], [7.599, 1.441, 4.814], [2.503, 1.601, 0.581]], "Hf": [[0.438, 2.086, 8.991], [4.376, 0.88, 3.959], [4.83, 6.234, 7.735], [10.528, 1.407, 5.817], [0.839, 0.081, 2.556], [4.766, 9.976, 7.168], [7.768, 5.614, 2.519], [8.102, 0.482, 7.966], [9.032, 4.124, 6.053], [3.28, 6.222, 1.276], [5.081, 3.427, 1.86], [3.102, 4.056, 9.697], [8.145, 2.704, 10.288], [1.948, 4.308, 6.44], [1.23, 6.59, 8.843], [1.838, 9.415, 5.874], [1.205, 9.733, 8.961], [8.326, 6.564, 9.196], [5.924, 8.698, 9.934], [0.268, 5.817, 3.575], [5.488, 1.123, 9.77], [4.611, 5.028, 4.48], [2.113, 3.216, 3.502], [7.013, 7.531, 5.537], [0.388, 7.985, 0.98], [10.092, 7.044, 6.249]], "N": [[9.906, 9.307, 2.074], [8.274, 6.81, 7.205], [0.427, 3.982, 2.592], [9.294, 5.629, 4.627], [1.865, 5.5, 10.611], [6.16, 4.558, 3.113], [0.295, 5.448, 7.136], [6.452, 10.184, 8.575], [4.526, 10.265, 10.56], [1.267, 2.771, 5.303], [2.34, 5.298, 4.59], [0.423, 10.51, 4.537], [8.606, 0.352, 5.951], [7.084, 2.095, 8.556], [9.069, 2.616, 4.526], [2.464, 1.373, 2.424], [5.513, 6.209, 5.881], [2.069, 8.163, 10.076]], "O": [[4.677, 8.207, 8.244], [4.06, 4.006, 6.297], [2.015, 3.111, 8.228], [6.804, 9.168, 1.294], [3.211, 8.15, 5.444], [2.737, 9.796, 7.659], [9.894, 2.684, 7.343], [0.6, 8.268, 7.499], [6.904, 7.369, 3.408], [6.18, 6.607, 9.283], [10.405, 9.245, 10.232], [10.257, 6.474, 10.006], [0.826, 7.6, 4.758], [7.166, 6.018, 0.746], [1.59, 0.617, 10.12], [5.878, 1.458, 5.328], [7.582, 0.316, 3.346], [5.113, 4.297, 8.672], [1.727, 6.987, 2.431], [3.353, 0.024, 5.412], [10.008, 3.44, 9.91], [4.498, 7.879, 0.939], [3.946, 2.369, 10.63], [4.211, 6.886, 3.242], [6.051, 9.172, 5.874], [7.151, 3.775, 6.25], [1.933, 9.41, 1.592], [4.136, 2.939, 3.947], [8.738, 3.778, 1.554], [7.846, 4.62, 9.421], [4.577, 5.072, 0.227], [8.014, 8.468, 9.946], [8.895, 8.312, 5.075], [5.442, 1.517, 2.254], [3.303, 4.446, 2.216], [0.451, 0.448, 7.578], [6.323, 3.266, 0.238], [10.028, 6.319, 1.828], [1.514, 2.998, 0.048], [10.103, 1.307, 1.982], [4.576, 1.25, 7.914], [2.902, 5.659, 8.12], [7.264, 0.818, 0.48], [5.067, 9.863, 3.029], [9.314, 0.874, 9.629]], "Zr": [[9.131, 9.888, 4.058], [0.077, 4.602, 0.603], [8.743, 9.992, 0.436], [5.593, 2.871, 7.082]]}}, "structure_relaxed_by_dft": {"cubic_cell_side_angstrom": 10.721, "positions_angstrom": {"Al": [[6.343, 0.049, 1.966], [2.63, 7.116, 4.155], [9.63, 2.839, 2.785], [6.211, 4.946, 10.168], [5.524, 8.176, 2.509], [3.252, 9.134, 0.439], [7.582, 1.404, 4.791], [2.5, 1.591, 0.595]], "Hf": [[0.441, 2.079, 8.993], [4.345, 0.877, 3.926], [4.822, 6.188, 7.698], [10.524, 1.388, 5.825], [0.833, 0.085, 2.554], [4.727, 9.963, 7.135], [7.775, 5.642, 2.499], [8.098, 0.433, 7.955], [9.027, 4.084, 6.034], [3.276, 6.221, 1.263], [5.061, 3.426, 1.838], [3.113, 4.033, 9.68], [8.136, 2.7, 10.253], [1.95, 4.316, 6.455], [1.221, 6.565, 8.846], [1.822, 9.372, 5.863], [1.209, 9.706, 8.96], [8.305, 6.56, 9.223], [5.891, 8.671, 9.887], [0.273, 5.829, 3.589], [5.474, 1.13, 9.759], [4.632, 5.033, 4.453], [2.113, 3.232, 3.513], [6.993, 7.557, 5.537], [0.394, 7.979, 0.983], [10.063, 7.048, 6.278]], "N": [[9.905, 9.302, 2.08], [8.251, 6.948, 7.241], [0.415, 3.983, 2.613], [9.284, 5.616, 4.642], [1.871, 5.471, 10.588], [6.161, 4.573, 3.067], [0.277, 5.44, 7.163], [6.412, 10.163, 8.549], [4.509, 10.246, 10.534], [1.227, 2.805, 5.307], [2.346, 5.29, 4.58], [0.414, 10.491, 4.536], [8.595, 0.318, 5.93], [7.076, 2.069, 8.514], [9.044, 2.588, 4.53], [2.484, 1.374, 2.452], [5.53, 6.211, 5.853], [2.057, 8.14, 10.097]], "O": [[4.672, 8.171, 8.191], [4.07, 4.067, 6.314], [2.019, 3.095, 8.22], [6.794, 9.156, 1.297], [3.232, 8.134, 5.439], [2.727, 9.76, 7.645], [9.892, 2.671, 7.35], [0.599, 8.248, 7.503], [6.903, 7.377, 3.388], [6.151, 6.576, 9.252], [10.373, 9.227, 10.209], [10.242, 6.465, 10.026], [0.841, 7.594, 4.773], [7.206, 6.026, 0.696], [1.589, 0.606, 10.121], [5.871, 1.46, 5.316], [7.576, 0.308, 3.314], [5.101, 4.259, 8.676], [1.73, 6.986, 2.431], [3.328, 0.015, 5.391], [9.998, 3.437, 9.9], [4.507, 7.862, 0.924], [3.943, 2.356, 10.637], [4.216, 6.877, 3.219], [6.034, 9.204, 5.823], [7.131, 3.81, 6.246], [1.941, 9.4, 1.619], [4.146, 2.951, 3.954], [8.723, 3.785, 1.554], [7.834, 4.6, 9.379], [4.582, 5.061, 0.239], [7.984, 8.467, 9.931], [8.9, 8.232, 5.006], [5.434, 1.516, 2.243], [3.291, 4.444, 2.211], [0.42, 0.424, 7.584], [6.315, 3.253, 0.22], [10.013, 6.333, 1.854], [1.513, 2.98, 0.057], [10.106, 1.328, 1.975], [4.549, 1.245, 7.896], [2.886, 5.647, 8.115], [7.239, 0.815, 0.46], [5.04, 9.852, 3.006], [9.294, 0.882, 9.625]], "Zr": [[9.109, 9.841, 4.049], [0.085, 4.582, 0.614], [8.722, 9.969, 0.442], [5.591, 2.844, 7.047]]}}, "run_times": ["melt and quench on the learned potential PET-MAD-S 1.6 (with VASP's single points, to correct its pressure), 6 runs (99 to 101 atoms): 3,632 to 4,183 s each on 4 vCPUs (Intel Xeon).", "r²SCAN+rVV10 relaxation in VASP, 6 runs (99 to 101 atoms): 488 to 1,072 s each on 16 vCPUs (AMD EPYC).", "r²SCAN response to a field in VASP, 4 runs (99 to 101 atoms): 995 to 2,049 s each on 16 vCPUs (AMD EPYC, Intel Xeon).", "r²SCAN+rVV10 force constants in VASP, 4 runs (99 to 101 atoms): 486 to 702 s each on 16 vCPUs (AMD EPYC, Intel Xeon).", "r²SCAN+rVV10 elastic constants in VASP, 6 runs (99 to 101 atoms): 633 to 1,737 s each on 16 vCPUs (AMD EPYC, Intel Xeon).", "HSE06 levels in VASP, 4 runs (99 to 101 atoms): 155 to 242 s each on 16 vCPUs (AMD EPYC, Intel Xeon).", "r²SCAN optical spectrum in VASP, 4 runs (99 to 101 atoms): 460 to 571 s each on 16 vCPUs (AMD EPYC, Intel Xeon)."]}